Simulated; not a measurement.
{"material": "ZrO2 with Ba on 6.25% of the cation sites and compensating vacancies on 3.12% of the O sites, as a (111) film at 0% biaxial strain", "series": ["ZrO2 with n Ba on cation sites and n anion vacancies, in a cell of 32 formula units, as a (111) film at 0% strain: the number n changes", "Fluorite oxides with 2 Ba on cation sites and 2 anion vacancies, in a cell of 32 formula units, as a (111) film at 0% strain: the host changes", "ZrO2 with 2 X on cation sites and 2 anion vacancies, in a cell of 32 formula units, as a (111) film at 0% strain: the element X changes", "ZrO2 with 2 Ba on cation sites and 2 anion vacancies, in a cell of 32 formula units, as a (111) film: the strain changes"], "method": "Plane-wave PAW DFT in our DFT code, with static nuclei, in a neutral periodic cell of 32 formula units, Zr30Ba2O62. Structures were searched with the learned potential PET-MAD, which also proposed the steps, and relaxed on r²SCAN+rVV10's forces at the k-point (¼, ¼, ¼). Values in r²SCAN, PBEsol and LDA are each relaxed again in that functional, on its own lattice, and HSE06's are single points on the r²SCAN+rVV10 structures. Energies, gaps and charges are taken on four k-points that include Γ, after a search for lower electronic states, which also tries spin in the main method, and in the others if the gap is narrow. A gap is between the last filled and the first empty level there, a defect's included. The smooth cutoff is centred at 570 eV, or 510 eV in HSE06. The film is a bulk cell with no surfaces, whose plane is held at this strain from the same composition's stress-free polar phase (positive is tensile). It can stretch and shear out of that plane. The polar phase's long axis is a, its polar and spacer layers alternate along b, and its polar axis is c. Space groups are those of the pure oxides. Each phase was tested for a plateau by relaxing its atoms further, towards 0.001 eV/Å, and then its cell if they moved, and any fall of over 0.5 meV per formula unit was kept. The cations are in one fixed quasi-random arrangement. Coordinations are Hoppe's effective ones, with their weighted bond lengths. PET-MAD tried each compensating vacancy or guest anion on each site in turn, separately in each stress-free phase. With several such vacancies that reaches only a few of their arrangements, so a phase's lowest one may lie several to tens of meV per formula unit under the one that is given. The search for the tetragonal phase leans against forms in which Hf and Zr lose their eighth bond, and of two searches for a sevenfold phase, one that keeps it whole is preferred to one that half collapses. Each rival phase is clamped to the same plane, in the lowest of the orientations that fit it best. The polar phase has the film's named orientation, and is listed again in its own lowest one, which is the fair match for its rivals. Lattices are in the first one's axes. The orientations that are tried follow the pure phase's shape and symmetry, so with dopants or vacancies an untried one can lie lower. The other methods keep the main one's orientations, which needn't be their lowest, as the functionals differ in how far they favour a denser one. A phase that wasn't found may last in an orientation that fits less well. Two cells' levels are lined up by the mean electrostatic potential at their O atoms. There is no vibrational, surface or interface energy.", "known_errors": ["The checks against measurements give mean differences, for r²SCAN+rVV10 unless another method is named. Our marks were set beforehand. A value's is in brackets, and changes between compositions or stresses have to be within 50% of their size, with 80% going the right way.", "The polar phase's lattice constants, against measured ones of HfO2 with Ce, Y or Zr and of ZrO2: 0.6% off on 16 values (mark 1%). This met our marks.", "The HSE06 gap, against a film of Hf0.5Zr0.5O2: 6% too high on 1 value (mark 10%). This met our marks.", "The tetragonal phase's energy over the monoclinic's at 0 K, against the heats of that change in hot HfO2 and ZrO2: 28% too high on 2 values (mark 30%); the change is 98% off. This missed our marks.", "Whether the dopants with which one lab found a high remanent polarisation (Y, La, Sr, Ba, Nd, Sm and Er) favour polar over monoclinic HfO2, at 6.25%, more than those with a low one (Al, Ga, In, Mg, Co and Ni): 42 of 42 pairs go the right way. This met our marks. The order within either group wasn't tested.", "Which way HfO2's phases move with more Y, Sr, Ba, Mg or Ce, against experiment: 5 of 6 go the right way. This met our marks. The wrong one is Mg's.", "Other dopants weren't checked, nor the effects of vacancies or strain.", "VASP's r²SCAN+rVV10 differs by 6% on 23 energies (of 36 meV per formula unit on average).", "In undoped crystals, on 33 energies (of 47 meV per formula unit on average), the differences from the RPA are 6% for r²SCAN+rVV10, 33% for r²SCAN, 13% for PBEsol, 35% for LDA and 50% for HSE06.", "A doped cell's stress-free phases are searched twice, the second time harder. So a lower form may remain.", "Another quasi-random arrangement of the dopants changed 84 energies between phases by 24% on average, and 28 meV per formula unit at most."], "doubts": ["Some of these results are doubtful; see the notes after them."], "lowest_of_these": {"r²SCAN+rVV10": "antipolar", "r²SCAN": "antipolar", "PBEsol": "antipolar or tetragonal (within 2 meV)", "LDA": "tetragonal"}, "phases": {"polar orthorhombic (Pca2₁)": {"search": "PET-MAD relaxed 17 starts, of which 17 kept this phase, and r²SCAN+rVV10 refined 1.", "r²SCAN+rVV10": {"a_b_c_A": [5.317, 5.053, 5.141], "volume_per_cation_site_A3": 34.53, "by_element": {"Ba": {"coordination": 6.8, "bond_A": 2.611, "bader_charge_e": 1.54}, "Zr": {"coordination": 6.5, "bond_A": 2.139, "bader_charge_e": 2.68}, "O": {"coordination": 3.2, "bond_A": 2.14, "bader_charge_e": -1.34}}, "mean_anion_shifts_from_fluorite_A": {"tetragonal_along_a": 0.359, "polar_along_c": 0.297, "antipolar_along_c": 0.296}, "mean_stress_in_the_plane_GPa": -0.2, "rms_shift_from_the_pure_phase_A": 0.18}, "r²SCAN": {"a_b_c_A": [5.332, 5.07, 5.159]}, "PBEsol": {"a_b_c_A": [5.3, 5.047, 5.129]}, "LDA": {"a_b_c_A": [5.256, 5.008, 5.084]}, "gap_eV": {"r²SCAN+rVV10": 4.15, "r²SCAN": 4.18, "PBEsol": 3.64, "LDA": 3.62}, "lowest_sites_found": [{"what": "anion vacancy", "bonded_sites": ["Ba", "Zr", "Zr"], "nearest_dopant_A": 2.0, "nearest_vacancy_A": 7.0}, {"what": "anion vacancy", "bonded_sites": ["Ba", "Zr", "Zr"], "nearest_dopant_A": 2.0, "nearest_vacancy_A": 7.0}]}, "monoclinic (P2₁/c)": {"search": "PET-MAD relaxed 21 starts, of which 21 kept this phase, and r²SCAN+rVV10 refined 4.", "r²SCAN+rVV10": {"a_b_c_A": [5.133, 5.318, 4.956], "angles_deg": [89.1, 94.3, 89.1], "volume_per_cation_site_A3": 33.73, "by_element": {"Ba": {"coordination": 6.5, "bond_A": 2.605, "bader_charge_e": 1.53}, "Zr": {"coordination": 6.4, "bond_A": 2.125, "bader_charge_e": 2.66}, "O": {"coordination": 3.2, "bond_A": 2.124, "bader_charge_e": -1.34}}, "mean_stress_in_the_plane_GPa": -6.7}, "r²SCAN": {"a_b_c_A": [5.155, 5.333, 4.968], "angles_deg": [89.2, 94.3, 89.1]}, "PBEsol": {"a_b_c_A": [5.12, 5.311, 4.941], "angles_deg": [89.1, 94.3, 89.1]}, "LDA": {"a_b_c_A": [5.068, 5.271, 4.906], "angles_deg": [89.1, 94.3, 89.2]}, "gap_eV": {"r²SCAN+rVV10": 4.29, "r²SCAN": 4.3, "PBEsol": 3.75, "LDA": 3.74}, "lowest_sites_found": [{"what": "anion vacancy", "bonded_sites": ["Ba", "Zr", "Zr"], "nearest_dopant_A": 2.0, "nearest_vacancy_A": 7.2}, {"what": "anion vacancy", "bonded_sites": ["Ba", "Zr", "Zr"], "nearest_dopant_A": 2.1, "nearest_vacancy_A": 7.2}]}, "antipolar orthorhombic (Pbca)": {"search": "PET-MAD relaxed 20 starts, of which 20 kept this phase, and r²SCAN+rVV10 refined 3.", "r²SCAN+rVV10": {"a_b_c_A": [5.314, 5.033, 5.155], "angles_deg": [90.1, 89.9, 90.3], "volume_per_cation_site_A3": 34.47, "by_element": {"Ba": {"coordination": 7.2, "bond_A": 2.641, "bader_charge_e": 1.54}, "Zr": {"coordination": 6.5, "bond_A": 2.143, "bader_charge_e": 2.68}, "O": {"coordination": 3.2, "bond_A": 2.142, "bader_charge_e": -1.34}}, "mean_stress_in_the_plane_GPa": 1.0}, "r²SCAN": {"a_b_c_A": [5.328, 5.05, 5.174], "angles_deg": [90.1, 89.9, 90.3]}, "PBEsol": {"a_b_c_A": [5.3, 5.026, 5.144], "angles_deg": [90.1, 89.9, 90.2]}, "LDA": {"a_b_c_A": [5.258, 4.987, 5.097], "angles_deg": [90.2, 89.9, 90.2]}, "gap_eV": {"r²SCAN+rVV10": 4.21, "r²SCAN": 4.23, "PBEsol": 3.7, "LDA": 3.68}, "lowest_sites_found": [{"what": "anion vacancy", "bonded_sites": ["Ba", "Zr", "Zr"], "nearest_dopant_A": 2.0, "nearest_vacancy_A": 6.6}, {"what": "anion vacancy", "bonded_sites": ["Ba", "Zr", "Zr"], "nearest_dopant_A": 2.0, "nearest_vacancy_A": 6.6}]}, "tetragonal (P4₂/nmc)": {"search": "PET-MAD relaxed 27 starts, of which 27 kept this phase, and r²SCAN+rVV10 refined 4.", "r²SCAN+rVV10": {"a_b_c_A": [5.149, 5.122, 5.2], "angles_deg": [88.6, 91.2, 91.2], "volume_per_cation_site_A3": 34.26, "by_element": {"Ba": {"coordination": 8.1, "bond_A": 2.634, "bader_charge_e": 1.54}, "Zr": {"coordination": 6.7, "bond_A": 2.153, "bader_charge_e": 2.69}, "O": {"coordination": 3.3, "bond_A": 2.157, "bader_charge_e": -1.35}}, "mean_stress_in_the_plane_GPa": -0.7, "rms_shift_from_the_pure_phase_A": 0.39, "share_of_Hf_and_Zr_with_eight_bonds_of_those_that_vacancies_allow": 0.44}, "r²SCAN": {"a_b_c_A": [5.16, 5.135, 5.221], "angles_deg": [88.6, 91.2, 91.2]}, "PBEsol": {"a_b_c_A": [5.137, 5.108, 5.184], "angles_deg": [88.8, 91.2, 91.2]}, "LDA": {"a_b_c_A": [5.097, 5.07, 5.136], "angles_deg": [88.8, 91.2, 91.1]}, "gap_eV": {"r²SCAN+rVV10": 4.08, "r²SCAN": 4.09, "PBEsol": 3.59, "LDA": 3.6}, "lowest_sites_found": [{"what": "anion vacancy", "bonded_sites": ["Ba", "Zr", "Zr", "Zr"], "nearest_dopant_A": 2.1, "nearest_vacancy_A": 5.7}, {"what": "anion vacancy", "bonded_sites": ["Zr", "Zr", "Zr", "Zr"], "nearest_dopant_A": 4.4, "nearest_vacancy_A": 5.7}]}, "best-oriented polar": {"search": "PET-MAD relaxed 20 starts, of which 20 kept this phase, and r²SCAN+rVV10 refined 3.", "r²SCAN+rVV10": {"a_b_c_A": [5.317, 5.053, 5.141], "volume_per_cation_site_A3": 34.53, "by_element": {"Ba": {"coordination": 6.8, "bond_A": 2.611, "bader_charge_e": 1.54}, "Zr": {"coordination": 6.5, "bond_A": 2.139, "bader_charge_e": 2.68}, "O": {"coordination": 3.2, "bond_A": 2.14, "bader_charge_e": -1.34}}, "mean_stress_in_the_plane_GPa": -0.2}, "r²SCAN": {"a_b_c_A": [5.332, 5.07, 5.159]}, "PBEsol": {"a_b_c_A": [5.3, 5.047, 5.129]}, "LDA": {"a_b_c_A": [5.256, 5.008, 5.084]}, "gap_eV": {"r²SCAN+rVV10": 4.15, "r²SCAN": 4.18, "PBEsol": 3.64, "LDA": 3.62}}, "non-polar orthorhombic (Pbcn)": {"not_found": "It wasn't found without stress, so it wasn't tried as a film."}}, "r²SCAN+rVV10_structure_of_the_polar_phase": {"cell_A": [[10.634, -0.005, -0.006], [0.003, 10.107, -0.006], [0.003, -0.005, 10.281]], "fractional_positions": {"Ba": "0.9924 0.9670 0.9923; 0.2565 0.4709 0.2399", "Zr": "0.0193 0.0127 0.4960; 0.9805 0.2444 0.2465; 0.9808 0.2469 0.7516; 0.0111 0.5210 0.0016; 0.0190 0.5083 0.4996; 0.9901 0.7405 0.2601; 0.9896 0.7339 0.7296; 0.2330 0.0200 0.2557; 0.2355 0.0071 0.7454; 0.2543 0.2338 0.9795; 0.2659 0.2395 0.5094; 0.2327 0.5111 0.7505; 0.2695 0.7471 0.0005; 0.2696 0.7434 0.4976; 0.5126 0.0159 0.0046; 0.5189 0.0099 0.5037; 0.5020 0.2364 0.2619; 0.4855 0.2451 0.7531; 0.5090 0.5110 0.9960; 0.5149 0.5152 0.4991; 0.4844 0.7484 0.2526; 0.4843 0.7444 0.7498; 0.7417 0.0122 0.2473; 0.7352 0.0137 0.7478; 0.7622 0.2479 0.0006; 0.7702 0.2442 0.5012; 0.7355 0.5126 0.2570; 0.7331 0.5117 0.7525; 0.7456 0.7373 0.0132; 0.7652 0.7465 0.5038", "O": "0.1451 0.1657 0.1330; 0.1195 0.1590 0.3774; 0.1315 0.1448 0.6241; 0.1205 0.1561 0.8650; 0.0386 0.4156 0.1733; 0.1805 0.4093 0.4703; 0.0606 0.4209 0.6955; 0.1855 0.4208 0.9472; 0.1160 0.6795 0.1126; 0.1177 0.6475 0.3796; 0.1354 0.6480 0.6220; 0.1132 0.6524 0.8683; 0.0659 0.9238 0.2351; 0.1943 0.9238 0.4514; 0.0631 0.9134 0.6934; 0.2067 0.9106 0.9203; 0.3861 0.1398 0.1246; 0.3728 0.1120 0.3748; 0.3881 0.1098 0.6257; 0.3682 0.1043 0.8720; 0.4251 0.3492 0.4229; 0.3142 0.3374 0.6937; 0.4261 0.3443 0.9314; 0.3950 0.6304 0.1149; 0.3797 0.6200 0.3809; 0.3821 0.6054 0.6265; 0.3641 0.6111 0.8725; 0.3229 0.8614 0.1750; 0.4351 0.8514 0.4271; 0.3224 0.8415 0.6774; 0.4498 0.8455 0.9273; 0.6342 0.1447 0.1280; 0.6244 0.1422 0.3794; 0.6352 0.1503 0.6274; 0.6102 0.1440 0.8796; 0.5338 0.4110 0.1782; 0.6745 0.4064 0.4265; 0.5663 0.4149 0.6831; 0.6786 0.4160 0.9298; 0.6301 0.6378 0.1323; 0.6195 0.6496 0.3786; 0.6345 0.6463 0.6286; 0.6134 0.6467 0.8777; 0.5770 0.9085 0.1739; 0.6876 0.9111 0.4277; 0.5709 0.9107 0.6774; 0.7081 0.9157 0.9324; 0.8746 0.1213 0.1287; 0.8702 0.1059 0.3763; 0.8855 0.1096 0.6224; 0.8527 0.1297 0.8643; 0.7979 0.3440 0.1833; 0.9290 0.3462 0.4262; 0.8143 0.3481 0.6738; 0.9224 0.3608 0.9234; 0.8732 0.6091 0.1256; 0.8649 0.6106 0.3757; 0.8811 0.6025 0.6242; 0.8682 0.6485 0.8792; 0.8284 0.8486 0.1713; 0.9374 0.8356 0.4509; 0.8199 0.8442 0.6867"}}, "notes_on_the_results": {"doubts": ["The cell that is listed as the monoclinic phase is strongly distorted, and lies 28% of the way to the polar phase.", "The cell that is listed as tetragonal is so only on average. It has distorted with the cell's own period, and only 44% of the Hf and Zr that could have eight bonds keep them. An undistorted tetragonal phase would lie higher."]}, "run_times": ["one phase's search with PET-MAD, and its r²SCAN+rVV10 relaxations in our DFT code, 5 runs (94 atoms): 1,026 to 2,397 s each on 4 vCPUs (AMD EPYC).", "one phase's search with PET-MAD, and its r²SCAN+rVV10 relaxations in our DFT code, 5 runs (94 atoms): 1,578 to 6,346 s each on 8 vCPUs (AMD EPYC).", "tighter r²SCAN+rVV10 relaxations of the phases in our DFT code, 6 runs (94 atoms): 43 to 99 s each on 8 vCPUs (AMD EPYC 9755, Intel Xeon).", "one phase's r²SCAN+rVV10 relaxations in our DFT code as a clamped film, with starts and steps from PET-MAD, 5 runs (94 atoms): 207 to 790 s each on 8 vCPUs (AMD EPYC 9755, Intel Xeon).", "r²SCAN+rVV10 single points in our DFT code, with a search for lower electronic states and Bader charges (94 atoms): 1,408 s on 8 vCPUs (AMD EPYC 9755).", "the phases, bands and saddle relaxed again in r²SCAN, in our DFT code, with steps from PET-MAD (94 atoms): 735 s on 8 vCPUs (AMD EPYC 9755).", "tighter r²SCAN relaxations of the phases in our DFT code (94 atoms): 348 s on 8 vCPUs (AMD EPYC 9755).", "r²SCAN single points in our DFT code, with a search for lower electronic states (94 atoms): 539 s on 8 vCPUs (AMD EPYC 9755).", "the phases, bands and saddle relaxed again in PBEsol, in our DFT code, with steps from PET-MAD (94 atoms): 795 s on 8 vCPUs (AMD EPYC 9755).", "tighter PBEsol relaxations of the phases in our DFT code (94 atoms): 208 s on 8 vCPUs (AMD EPYC 9755).", "PBEsol single points in our DFT code, with a search for lower electronic states (94 atoms): 162 s on 8 vCPUs (AMD EPYC 9755).", "the phases, bands and saddle relaxed again in LDA, in our DFT code, with steps from PET-MAD (94 atoms): 642 s on 8 vCPUs (AMD EPYC 9755).", "tighter LDA relaxations of the phases in our DFT code (94 atoms): 217 s on 8 vCPUs (AMD EPYC 9755).", "LDA single points in our DFT code, with a search for lower electronic states (94 atoms): 158 s on 8 vCPUs (AMD EPYC 9755).", "HSE06 single points in our DFT code, with a search for lower electronic states (94 atoms): 51 s on one H100."]}